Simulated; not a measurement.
{"formula": "SrAg2AlSi", "space_group": "Imm2", "property": "Bader charges", "method": {"name": "r²SCAN, with Bader's analysis of the density", "program": "our DFT code", "known_error": "In our tests on over 100 crystals, our DFT code's and VASP's mean charges of an element differed by 0.01 e in the median, and by about 0.3 e at most, in perchlorates, where our DFT code's match a calculation with all the electrons."}, "notes": ["Sites are numbered by element in the order of the structure's list, and are given only where an element's atoms differ by 0.05 e or more.", "A Bader charge is not an oxidation state: in a salt it's usually smaller, and in an alloy it also counts how the atoms share the space.", "Our own script averages the atoms' charges, and gives any maximum of the density on a bond between two like atoms of a non-metal or metalloid to those atoms.", "Electrons between the atoms, as in an electride, count as an atom's unless the density has a maximum there."], "values": {"mean_charges_e": {"Sr": 1.39, "Ag": -0.65, "Al": 1.14, "Si": -1.22}, "charges_of_unlike_sites_e": {"Ag1": -0.87, "Ag2": -0.44}, "mean_basin_volumes_Å3": {"Sr": 18.8, "Ag": 23.9, "Al": 13.4, "Si": 25.8}}, "structure": {"cell": {"a": 4.199, "b": 4.424, "c": 11.393}, "sites": [["Sr", "2a", 0, 0, 0], ["Ag", "2a", 0, 0, 0.3902], ["Ag", "2b", 0, 0.5, 0.7282], ["Al", "2b", 0, 0.5, 0.2466], ["Si", "2a", 0, 0, 0.6148]], "relaxed_in": "r²SCAN", "starting_structure": "a calculated one from the Alexandria database"}, "ground_state": {"method": "r²SCAN", "program": "our DFT code", "energy_above_hull_meV_per_atom": 42, "magnetic_order": "none"}, "run_times": {"this_property": ["Our DFT code, r²SCAN single point with Bader charges (5 atoms, 864 k-points): 25 s on 4 vCPUs (AMD EPYC)."]}}